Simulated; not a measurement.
{"formula": "La7Pt2Ag", "space_group": "P4/mbm", "property": "relaxed structure and formation energy", "method": {"name": "r²SCAN", "program": "dft", "known_error": "On alloys and other crystals with few anions or none in our tests, it missed measured formation enthalpies by 0.05 eV per atom and volumes by 1.5% on average. Its competing phases and elements may have used any of our builds. Put on one zero, their energies agreed within 0.13 meV per atom in nine of ten, but about one magnetic run in fifty ended in another state."}, "notes": ["A learned potential took the relaxation's first steps, and DFT finished it. No distortion of lower symmetry was looked for, except any that an order of spins or orbitals brings, so the crystal may be unstable against one.", "The values with spin–orbit coupling rest on a further run, with no atom moved and the spins started along c. All the others leave it out.", "The hull is built from a list of measured and predicted phases of these elements, in the same method. Most of those were relaxed by a learned potential and then loosely by DFT, which in a few left the potential's cell as it was.", "In our tests the cohesive energies of 22 transition metals missed by 0.4 eV per atom on average, and a compound carries its elements' errors in proportion.", "The states at the Fermi level are averaged over about 0.1 eV.", "A label such as La1 counts that element's sites, in the structure's order.", "The formation energy is relative to double hcp La, fcc Pt and fcc Ag.", "Our list of phases has no other structure of this formula, so none was compared."], "caution": "Some of these results are doubtful; see the notes after them.", "structure": {"cell": {"a": 12.637, "c": 3.926}, "sites": [["La", "2c", 0, 0.5, 0.5], ["La", "4g", 0.1807, 0.6807, 0], ["La", "8j", 0.0589, 0.2052, 0.5], ["Pt", "4g", 0.3675, 0.8675, 0], ["Ag", "2a", 0, 0, 0]], "relaxed_in": "r²SCAN", "before_relaxation": {"source": "a guess, made by putting other elements into another crystal's structure, and relaxing or resizing it with learned potentials", "space_group": "P4/mbm", "cell": {"a": 12.463, "c": 3.958}, "sites": [["La", "2c", 0, 0.5, 0.5], ["La", "4g", 0.1757, 0.6757, 0], ["La", "8j", 0.0644, 0.2043, 0.5], ["Pt", "4g", 0.3657, 0.8657, 0], ["Ag", "2a", 0, 0, 0]]}}, "values": {"formation_energy_eV_per_atom": -0.618, "energy_above_hull_meV_per_atom": 0, "cohesive_energy_eV_per_atom": 4.79, "band_gap_eV": 0.0, "states_at_fermi_level_per_eV_per_atom": 1.05, "unenhanced_sommerfeld_coefficient_mJ_per_K2_per_mol_of_atoms": 2.48, "density_g_per_cm3": 7.79, "volume_Å3_per_atom": 31.35, "magnetic_order": "antiferromagnetic", "kind_of_order_is_decided_in_this_method": true, "net_moment_μB_per_formula_unit": 0.0, "formation_energy_with_spin_orbit_eV_per_atom": -0.608, "band_gap_with_spin_orbit_eV": 0.0, "states_at_fermi_level_with_spin_orbit_per_eV_per_atom": 1.0, "dimensions_of_bonding": 3, "is_polar": false, "nearest_neighbours_Å": {"La–Pt": 2.99, "La–Ag": 3.34}, "neighbours": {"La1": "4 Pt at 3.08 Å and 10 La (4 at 3.78, 4 at 3.80 and 2 at 3.93 Å)", "La2": "3 Pt (1 at 3.34 and 2 at 4.00 Å) and 12 La at 3.78 to 3.93 Å", "La3": "2 Pt at 2.99 Å (82° apart), 2 Ag at 3.34 Å and 9 La at 3.80 to 3.93 Å", "Pt": "9 La (7 at 2.99 to 3.34 and 2 at 4.00 Å) and 2 Pt at 3.93 Å", "Ag": "8 La at 3.34 Å [cube]"}, "shortest_distances_of_other_pairs_Å": {"Ag–Ag": 3.93}, "lowest_mixture_of_other_formulas": [{"formula": "La7Pt3", "space_group": "P6_3mc", "share_of_atoms": 0.667, "formation_energy_eV_per_atom": -0.844, "structure_is_from": "the Materials Project"}, {"formula": "La2Ag", "space_group": "Pnma", "share_of_atoms": 0.3, "formation_energy_eV_per_atom": -0.181, "structure_is_by_analogy": true}, {"formula": "La", "share_of_atoms": 0.033}], "energy_above_that_mixture_meV_per_atom": -1}, "notes_on_the_results": {"notes": ["The relaxed crystal is itself among the listed phases, one built by analogy with a form of La₇Ni₂Zn.", "Only some starts reach its moments, and DFT often gives such a metal moments that the real one lacks, so this one's may not be real."]}, "run_times": {"relaxation_and_ground_state": ["The learned potential PET-MAD, first guess at the structure, which DFT may not use (20 atoms): 17 s on 4 vCPUs (Intel Xeon).", "r²SCAN single point, 3 runs (20 atoms): from 32 s (81 k-points, light settings) to 96 s (16 k-points, spin-polarised) on 4 vCPUs (Intel Xeon), summing to 2.7 min.", "r²SCAN single point, 18 runs: from 14 s to 2.2 min (both of those: 20 atoms, 81 k-points, spin-polarised, light settings) on 16 vCPUs, summing to 13 min.", "r²SCAN relaxation, 4 runs (20 atoms): from 15 s (90 k-points, 4 steps) to 3.7 min (90 k-points, spin-polarised, 4 steps) on 16 vCPUs, summing to 10 min.", "r²SCAN single point with band energies (20 atoms, 144 k-points, bands at 94 k-points, spin-polarised): 12 min on 16 vCPUs (Intel Xeon).", "r²SCAN single point with density of states (20 atoms, 32 k-points, 256-point k-mesh for the density of states, spin-polarised): 4.1 min on 16 vCPUs (Intel Xeon).", "r²SCAN+SOC single point with density of states (20 atoms, 32 k-points, 256-point k-mesh for the density of states): 8.8 min on 16 vCPUs (Intel Xeon).", "Together these used 13 vCPU-hours."]}}